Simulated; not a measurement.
{"formula": "Rb2PbBe2F8", "space_group": "R-3m", "property": "orbital make-up of the electronic states", "method": {"name": "r²SCAN, with Löwdin's projections of the states", "program": "our DFT code", "known_error": "In our tests on 61 crystals, our DFT code and VASP agreed within 0.05 eV on a centre and 1 point on a share nine times in ten, but another choice of orbitals often changes a share by 10 to 60% of itself, and typically moves a centre by 0.1 eV, or by 0.3 for an early metal's d and 0.7 for a metal's p."}, "notes": ["Our DFT code projects the states on free atoms' orbitals, made orthogonal by Löwdin's method, and our own script averages over energy, so counts and shares are approximate.", "A shell's centre is the mean energy of the middle 80% of its filled states, over all its element's atoms, and its marks are the means around their 10% and 90% points. Its count includes its share of the bonds, so a formally empty shell has one too.", "What a shell has below the lowest energy that is counted, as in the 2s bands of N, O and F, is left out, so its count can be short.", "Energies are from the valence-band top, and states are counted down to −12 eV, or −17 for Rb 4p and Pb 6s. A shell may have gaps between its marks, so its centre is a mean and needn't be a level. Weight in a distant band can pull a mark far out, and the centre too.", "The shares of the highest filled and the lowest empty state are means over any states that are degenerate with them. Those within 0.3 eV can differ, since a flatter band nearby can outweigh that state.", "The rest of the states lies in shells that aren't named, such as most elements' outer s, or in no orbital, as between the atoms. Most metals' empty p shells aren't projected on, so their neighbours' counts and shares take in part of that weight.", "These states are calculated without spin–orbit coupling, which would split Pb 6p and Rb 4p.", "The remaining notes are on the crystal's structure and ground state.", "Without spin–orbit coupling, the gap in r²SCAN of a halide of Tl or Pb is typically about 10% too narrow.", "With spin–orbit coupling a gap in r²SCAN is usually too narrow, so it needn't be nearer the real one than the gap without."], "structure": {"cell": {"a": 5.496, "c": 21.408}, "sites": [["Rb", "6c", 0, 0, 0.202], ["Pb", "3a", 0, 0, 0], ["Be", "6c", 0, 0, 0.3983], ["F", "6c", 0, 0, 0.327], ["F", "18h", 0.1544, 0.8456, 0.5771]], "relaxed_in": "r²SCAN", "starting_structure": "a calculated one, made by putting other elements into a structure from the Materials Project or the Crystallography Open Database and relaxing it with the learned potential PET-OMat"}, "values": {"filled_shells": {"Rb 4p": {"electrons_per_atom": 6.0, "centre_eV": -7.23, "lower_mark_eV": -7.6, "upper_mark_eV": -6.4}, "Pb 6s": {"electrons_per_atom": 1.9, "centre_eV": -3.94, "lower_mark_eV": -5.6, "upper_mark_eV": -0.1}, "Pb 6p": {"electrons_per_atom": 0.6, "centre_eV": -2.61, "lower_mark_eV": -3.9, "upper_mark_eV": -1.7}, "F 2p": {"electrons_per_atom": 5.7, "centre_eV": -1.96, "lower_mark_eV": -3.6, "upper_mark_eV": -0.8}}, "shares_within_0.3_eV_of_the_valence_band_top_percent": {"F 2p": 70, "Pb 6s": 28, "the rest": 2}, "shares_within_0.3_eV_of_the_conduction_band_bottom_percent": {"Pb 6p": 79, "F 2p": 9, "the rest": 12}, "shares_of_the_highest_filled_state_percent": {"F 2p": 70, "Pb 6s": 29, "the rest": 1}, "shares_of_the_lowest_empty_state_percent": {"Pb 6p": 78, "F 2p": 8, "the rest": 14}}, "ground_state": {"method": "r²SCAN", "program": "our DFT code", "energy_above_hull_meV_per_atom": 0, "magnetic_order": "none"}, "notes_on_the_results": {"notes": ["The highest energy at which Rb 4p holds most of the states is −6.79 eV, and the next band begins 1.05 eV above that."]}, "run_times": {"this_property": ["Our DFT code, r²SCAN single point with density of states (13 atoms, 6×6×6 k-mesh, 12×12×12 k-mesh for the density of states): 27 s on 16 vCPUs (Intel Xeon)."]}}